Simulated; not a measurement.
{"material": "amorphous Si₀.₆Hf₀.₄O₁.₄₅N₀.₃₆ on monolayer WS₂", "family": "amorphous insulators on monolayer channels", "design": {"channel": "WS2", "host": "Si", "guest": "Hf", "share": 0.4, "nitrogen": 0.2}, "what": "one periodic stack of amorphous Si₀.₆Hf₀.₄O₁.₄₅N₀.₃₆ and monolayer WS₂, with two interfaces", "formula": "Hf17W12H8N16O66S24Si26", "method": "A stack is periodic, with one perfect trigonal prismatic sheet of 12 formula units between the two faces of a film of the insulator. The film was melted and quenched alone by the learned potential PET-MAD, with every mass set to 25 u, and four hydrogens on each face, which extra anions balance (two H₂O in an oxide). Restraints kept it within 21 Å, the anions apart, and each hydrogen on an anion near its face. That potential, with D3's dispersion, laid the sheet on the film and set the stack's height. Then r²SCAN+rVV10 relaxed its atoms for up to about eight steps at Γ, and r²SCAN at one other k-point lined up the sheet and the film's middle by the potentials at their atoms. The insulator's edges are medians over 6 cells of the glass alone, which PET-MAD quenched and r²SCAN relaxed. They are from PBE0 with 1/ε∞ of exact exchange, in one snapshot of PET-MAD's zero-point and 300 K vibrations. The sheet is cut from the 2H crystal, as r²SCAN+rVV10 relaxes that. Its edges are the free sheet's in HSE06, each moved as spin–orbit coupling moves r²SCAN's. The code is our DFT code, but for the crystal, the spin–orbit shifts and the glass's ε∞, which are VASP's.", "check_against_measurements": {"summary": "This method failed its check, against 20 barriers for holes by photoemission on MoS₂ and WS₂ of one or more layers. A change of insulator was 1.31 eV off (root mean square), where 0.5 was allowed and predicting no change gives 1.28. The values were 1.0 eV off, and the worst, one each of TiO₂ and ZnO, 2.5 eV. Three changes of channel on silica were 0.95 eV off, against 0.57. Six conduction edges by internal photoemission were from 0.4 eV too low to 1.4 eV too high. These figures are from before hydrogen was tethered to the anions in the melt. The channel's gap, which the barrier for electrons subtracts, is unchecked, as are the density, the permittivity and the bonds.", "properties": {}}, "caveats": ["The barriers rest on the dipoles of the film's faces, which the potential and the assumed amount of hydrogen set, and the standard errors leave that out. The potential feels no long-range field, and nothing keeps a film unpolarised. So a stack's barriers are for the film's middle, between faces whose own can differ by 2 eV. An insulator that is grown on a sheet may meet it quite differently, and its screening of the sheet's gap isn't included.", "A stack has a gap if r²SCAN gives it over 0.3 eV at its one k-point. The others are averaged in, and the mean is unsound if they are the majority.", "By our own rule, a cell is partly crystallised if its cations' strongest Bragg peak is over half a perfect crystal's. Glassy ones have 0.15 to 0.4 of it, and some lie between.", "The hybrid's gaps of these glasses can miss those of real films by about 2 eV either way. Silica's is 9.9 eV against a measured 8.9 (Afanas'ev and Stesmans, 2000).", "The quick quench leaves defects in some films, such as molecules of water, or silicon with under four anions."], "against_photoemission": "This very pair wasn't compared. In the check's SiO₂ on monolayer WS₂, the barrier for holes is 0.97 eV above one group's measured value. In the check's SiO₂ on multilayer WS₂, the insulator's conduction edge over the channel's valence edge is 0.59 eV above one group's measured value, and the barrier for holes is 0.85 eV above one group's measured value. Nitrogen moves the valence edge, and this design may miss by another amount.", "this_stack": {"electron_barrier_ev": 1.479, "hole_barrier_ev": 2.731, "r2scan_gap_at_one_k_point_ev": 1.894}, "mean_of_all_stacks": {"electron_barrier_ev": 1.906, "hole_barrier_ev": 2.307, "percent_with_a_gap": 93.75}, "partly_crystallised": false, "strongest_bragg_peak_of_the_cations": 0.166, "closest_pair_across_without_hydrogen": {"atoms": "S–O", "angstrom": 2.91}, "hydrogens_on_no_anion": 0, "oxygens_with_two_or_more_hydrogens": 1, "silicons_with_under_four_anions": 1, "quench_ps": 13.8, "structure_from_learned_potential": {"lattice_angstrom": [[10.97, 0.0, 0.0], [-5.485, 9.5, 0.0], [0.0, 0.0, 26.003]], "sites_fractional": [["W", 0.159, 0.6469, 0.0513], ["S", 0.8282, 0.3156, 0.9922], ["S", 0.8252, 0.3127, 0.1121], ["W", 0.3261, 0.9801, 0.0506], ["S", 0.9916, 0.6468, 0.9918], ["S", 0.9943, 0.6487, 0.1123], ["W", 0.1587, 0.1463, 0.0521], ["S", 0.8259, 0.8139, 0.9917], ["S", 0.8275, 0.816, 0.1124], ["W", 0.3259, 0.4802, 0.052], ["S", 0.9932, 0.1479, 0.9915], ["S", 0.9925, 0.147, 0.1122], ["W", 0.4927, 0.814, 0.0507], ["S", 0.1596, 0.4798, 0.9918], ["S", 0.1599, 0.4818, 0.1119], ["W", 0.4924, 0.3141, 0.0522], ["S", 0.1589, 0.9806, 0.9912], ["S", 0.1611, 0.9805, 0.1115], ["W", 0.6601, 0.6496, 0.0528], ["S", 0.3253, 0.3125, 0.9928], ["S", 0.3258, 0.3137, 0.1123], ["W", 0.8268, 0.981, 0.0517], ["S", 0.4927, 0.6461, 0.9916], ["S", 0.4918, 0.6491, 0.1119], ["W", 0.6607, 0.1481, 0.0511], ["S", 0.3252, 0.8128, 0.9907], ["S", 0.3267, 0.8135, 0.1101], ["W", 0.8266, 0.4812, 0.0529], ["S", 0.4946, 0.1499, 0.9907], ["S", 0.493, 0.1464, 0.1107], ["W", 0.9927, 0.8143, 0.0519], ["S", 0.6587, 0.4832, 0.9941], ["S", 0.6588, 0.4808, 0.1127], ["W", 0.9931, 0.3137, 0.0522], ["S", 0.6608, 0.9815, 0.9909], ["S", 0.6585, 0.9808, 0.111], ["N", 0.8616, 0.9402, 0.7964], ["O", 0.8869, 0.3883, 0.2413], ["O", 0.3555, 0.4162, 0.796], ["O", 0.1563, 0.6374, 0.502], ["Si", 0.9841, 0.1962, 0.6969], ["O", 0.2905, 0.5753, 0.8556], ["O", 0.7882, 0.1383, 0.8715], ["O", 0.9742, 0.2148, 0.5315], ["Hf", 0.9441, 0.5776, 0.2655], ["Hf", 0.5875, 0.1806, 0.8668], ["Si", 0.1883, 0.607, 0.8196], ["O", 0.6988, 0.2714, 0.585], ["Hf", 0.6323, 0.733, 0.6665], ["Si", 0.5459, 0.0014, 0.2949], ["N", 0.5376, 0.3394, 0.5027], ["O", 0.1527, 0.989, 0.5438], ["O", 0.3512, 0.7185, 0.5715], ["O", 0.5209, 0.5467, 0.4119], ["O", 0.2724, 0.8554, 0.7261], ["O", 0.3062, 0.1227, 0.7531], ["O", 0.9069, 0.1194, 0.2578], ["O", 0.9784, 0.0371, 0.6934], ["O", 0.4661, 0.0384, 0.794], ["O", 0.5145, 0.6408, 0.7346], ["O", 0.2064, 0.9578, 0.2844], ["Si", 0.2586, 0.5949, 0.5311], ["Si", 0.9927, 0.5957, 0.4975], ["O", 0.6398, 0.8963, 0.7081], ["O", 0.8786, 0.2073, 0.4273], ["Si", 0.4082, 0.5288, 0.847], ["O", 0.6562, 0.6647, 0.5201], ["Si", 0.2264, 0.98, 0.7214], ["Si", 0.9293, 0.9141, 0.7413], ["N", 0.0146, 0.9935, 0.4551], ["O", 0.4317, 0.2306, 0.8394], ["O", 0.4475, 0.3649, 0.7066], ["Hf", 0.4534, 0.115, 0.6298], ["O", 0.9863, 0.7415, 0.4958], ["Hf", 0.3374, 0.1661, 0.507], ["O", 0.1346, 0.7156, 0.2426], ["Si", 0.8076, 0.3046, 0.4373], ["Si", 0.7143, 0.8219, 0.5409], ["O", 0.9559, 0.5706, 0.3405], ["O", 0.4378, 0.9137, 0.6414], ["Hf", 0.6491, 0.7901, 0.783], ["Si", 0.8524, 0.5153, 0.3894], ["Hf", 0.4954, 0.9546, 0.7224], ["O", 0.9375, 0.8338, 0.3012], ["Si", 0.5233, 0.4287, 0.6506], ["O", 0.3409, 0.9574, 0.2022], ["O", 0.9461, 0.8014, 0.6221], ["O", 0.5689, 0.6559, 0.8431], ["O", 0.109, 0.8713, 0.3816], ["O", 0.4628, 0.1008, 0.5461], ["Hf", 0.9084, 0.6088, 0.623], ["O", 0.8916, 0.9061, 0.5418], ["O", 0.3811, 0.4052, 0.8869], ["O", 0.4741, 0.9695, 0.8858], ["Hf", 0.4994, 0.5071, 0.4838], ["N", 0.7123, 0.38, 0.8912], ["O", 0.747, 0.8524, 0.2451], ["O", 0.0201, 0.5285, 0.8269], ["Si", 0.2683, 0.8696, 0.2547], ["N", 0.134, 0.1838, 0.8428], ["O", 0.9321, 0.209, 0.7536], ["Si", 0.7734, 0.5958, 0.7194], ["O", 0.7127, 0.2289, 0.4888], ["N", 0.7862, 0.6175, 0.2454], ["N", 0.9732, 0.4669, 0.6523], ["Si", 0.0117, 0.8965, 0.5067], ["N", 0.2483, 0.0271, 0.657], ["Si", 0.7459, 0.9933, 0.2635], ["O", 0.1546, 0.7308, 0.6315], ["O", 0.2588, 0.2999, 0.5098], ["O", 0.6639, 0.6883, 0.326], ["O", 0.3074, 0.6465, 0.6716], ["O", 0.8922, 0.1862, 0.6468], ["O", 0.2893, 0.0996, 0.4373], ["N", 0.7848, 0.7596, 0.7227], ["Si", 0.7762, 0.7453, 0.2791], ["O", 0.115, 0.0798, 0.3543], ["Si", 0.4132, 0.8989, 0.8311], ["O", 0.9391, 0.6366, 0.7096], ["O", 0.4703, 0.3026, 0.6104], ["N", 0.5666, 0.4087, 0.3313], ["Si", 0.314, 0.7553, 0.6264], ["O", 0.8364, 0.6712, 0.8593], ["Hf", 0.9449, 0.1409, 0.8231], ["O", 0.4583, 0.5351, 0.6429], ["Si", 0.3066, 0.2747, 0.8432], ["N", 0.6942, 0.4825, 0.7667], ["O", 0.6698, 0.8257, 0.5991], ["O", 0.9184, 0.5217, 0.5532], ["Hf", 0.5175, 0.2564, 0.7581], ["O", 0.6293, 0.0271, 0.2362], ["N", 0.7013, 0.5453, 0.6566], ["N", 0.9175, 0.487, 0.4471], ["O", 0.1414, 0.2021, 0.5987], ["Hf", 0.8817, 0.0723, 0.4744], ["O", 0.2062, 0.5609, 0.7606], ["Si", 0.6132, 0.2513, 0.53], ["Si", 0.5988, 0.2823, 0.3427], ["O", 0.362, 0.572, 0.496], ["Si", 0.1367, 0.0181, 0.4091], ["O", 0.1465, 0.3204, 0.6934], ["O", 0.7739, 0.6046, 0.3972], ["O", 0.2492, 0.7754, 0.8298], ["O", 0.3895, 0.8607, 0.2875], ["O", 0.6674, 0.9691, 0.3201], ["O", 0.0666, 0.8982, 0.7446], ["Hf", 0.9047, 0.3276, 0.5972], ["N", 0.7359, 0.3339, 0.385], ["Hf", 0.0817, 0.0041, 0.6203], ["N", 0.5301, 0.1315, 0.3159], ["Si", 0.6239, 0.5554, 0.3644], ["O", 0.6975, 0.9255, 0.5002], ["N", 0.5518, 0.152, 0.6985], ["Hf", 0.3311, 0.4729, 0.7166], ["O", 0.156, 0.4442, 0.564], ["Hf", 0.8141, 0.4702, 0.8254], ["Hf", 0.1143, 0.6168, 0.7013], ["Si", 0.0894, 0.9333, 0.3254], ["O", 0.4989, 0.8413, 0.7958], ["Si", 0.1412, 0.2899, 0.5503], ["O", 0.6932, 0.2653, 0.8029], ["H", 0.6921, 0.5316, 0.2367], ["H", 0.9255, 0.2145, 0.2623], ["H", 0.4415, 0.9948, 0.2007], ["H", 0.7959, 0.3065, 0.2357], ["H", 0.7241, 0.4336, 0.9241], ["H", 0.7892, 0.1115, 0.907], ["H", 0.8946, 0.7674, 0.8474], ["H", 0.7416, 0.6578, 0.8635]]}, "structure_after_r2scan": {"lattice_angstrom": [[10.97, 0.0, 0.0], [-5.485, 9.5, 0.0], [0.0, 0.0, 26.003]], "sites_fractional": [["W", 0.0864, 0.5869, 0.0521], ["S", 0.7515, 0.2527, 0.992], ["S", 0.7523, 0.2535, 0.1128], ["W", 0.2527, 0.9205, 0.0522], ["S", 0.9204, 0.5896, 0.9929], ["S", 0.9198, 0.5868, 0.113], ["W", 0.0863, 0.0875, 0.0527], ["S", 0.7526, 0.7543, 0.9926], ["S", 0.7528, 0.7547, 0.1135], ["W", 0.2523, 0.4204, 0.0522], ["S", 0.9189, 0.0866, 0.9922], ["S", 0.9197, 0.088, 0.1132], ["W", 0.4186, 0.7539, 0.0525], ["S", 0.0857, 0.42, 0.9916], ["S", 0.0859, 0.4204, 0.1127], ["W", 0.4191, 0.2549, 0.0526], ["S", 0.0856, 0.9208, 0.9923], ["S", 0.0874, 0.9214, 0.1132], ["W", 0.586, 0.5881, 0.0531], ["S", 0.252, 0.2534, 0.9921], ["S", 0.2525, 0.2545, 0.113], ["W", 0.7526, 0.9208, 0.0531], ["S", 0.4198, 0.5881, 0.9923], ["S", 0.4181, 0.5872, 0.113], ["W", 0.5856, 0.0869, 0.0525], ["S", 0.253, 0.7541, 0.9916], ["S", 0.2509, 0.7529, 0.1122], ["W", 0.7522, 0.4206, 0.0526], ["S", 0.4199, 0.0892, 0.992], ["S", 0.4192, 0.0881, 0.1123], ["W", 0.9196, 0.7549, 0.0532], ["S", 0.5851, 0.4221, 0.9928], ["S", 0.5862, 0.4211, 0.1133], ["W", 0.9192, 0.2538, 0.0524], ["S", 0.5863, 0.9198, 0.9926], ["S", 0.5852, 0.9206, 0.1132], ["N", 0.891, 0.9637, 0.7945], ["O", 0.8435, 0.3723, 0.2437], ["O", 0.386, 0.4386, 0.7955], ["O", 0.1771, 0.6432, 0.497], ["Si", 0.0129, 0.2191, 0.6944], ["O", 0.3155, 0.5935, 0.8554], ["O", 0.8171, 0.1649, 0.8693], ["O", 0.0053, 0.2355, 0.5303], ["Hf", 0.931, 0.5686, 0.265], ["Hf", 0.6255, 0.2073, 0.8653], ["Si", 0.2208, 0.6325, 0.8183], ["O", 0.7221, 0.2912, 0.5851], ["Hf", 0.6617, 0.7549, 0.6643], ["Si", 0.523, 0.9901, 0.3076], ["N", 0.5628, 0.357, 0.5015], ["O", 0.1828, 0.009, 0.5432], ["O", 0.3651, 0.7442, 0.5697], ["O", 0.5073, 0.5372, 0.4088], ["O", 0.308, 0.8824, 0.7265], ["O", 0.3364, 0.1456, 0.7526], ["O", 0.8833, 0.1346, 0.2647], ["O", 0.0115, 0.0623, 0.6919], ["O", 0.503, 0.0658, 0.7935], ["O", 0.5445, 0.6626, 0.7329], ["O", 0.1666, 0.9094, 0.2798], ["Si", 0.2844, 0.6151, 0.5302], ["Si", 0.0169, 0.6142, 0.4948], ["O", 0.6685, 0.9165, 0.7063], ["O", 0.9094, 0.2311, 0.4271], ["Si", 0.4348, 0.5483, 0.8476], ["O", 0.6892, 0.6869, 0.5138], ["Si", 0.2579, 0.0024, 0.7207], ["Si", 0.9601, 0.9379, 0.7396], ["N", 0.0527, 0.0223, 0.4541], ["O", 0.4629, 0.255, 0.8377], ["O", 0.4762, 0.3866, 0.7054], ["Hf", 0.4849, 0.1381, 0.6288], ["O", 0.0195, 0.7649, 0.4941], ["Hf", 0.362, 0.1825, 0.5047], ["O", 0.1308, 0.6735, 0.2457], ["Si", 0.8303, 0.3209, 0.4372], ["Si", 0.7434, 0.8411, 0.537], ["O", 0.9441, 0.5862, 0.3394], ["O", 0.465, 0.9347, 0.6409], ["Hf", 0.6783, 0.8089, 0.7818], ["Si", 0.8492, 0.5237, 0.3905], ["Hf", 0.5271, 0.9787, 0.7216], ["O", 0.9238, 0.866, 0.315], ["Si", 0.5511, 0.4506, 0.6493], ["O", 0.3358, 0.9156, 0.2068], ["O", 0.9737, 0.8227, 0.6201], ["O", 0.5947, 0.6768, 0.8429], ["O", 0.119, 0.878, 0.3829], ["O", 0.4885, 0.1204, 0.5448], ["Hf", 0.9356, 0.6299, 0.6213], ["O", 0.9209, 0.9273, 0.5389], ["O", 0.4042, 0.422, 0.8869], ["O", 0.5082, 0.9976, 0.8853], ["Hf", 0.5255, 0.5246, 0.4814], ["N", 0.742, 0.4077, 0.8902], ["O", 0.7383, 0.8656, 0.2501], ["O", 0.0517, 0.5579, 0.8242], ["Si", 0.2532, 0.8332, 0.2587], ["N", 0.1615, 0.2052, 0.8399], ["O", 0.9569, 0.2299, 0.7508], ["Si", 0.8026, 0.6195, 0.7181], ["O", 0.7435, 0.2476, 0.4907], ["N", 0.8149, 0.6599, 0.2444], ["N", 0.9955, 0.4818, 0.6494], ["Si", 0.0437, 0.9196, 0.5051], ["N", 0.2796, 0.0497, 0.656], ["Si", 0.7281, 0.9994, 0.2713], ["O", 0.1771, 0.75, 0.6338], ["O", 0.2884, 0.3207, 0.5081], ["O", 0.6562, 0.6827, 0.325], ["O", 0.333, 0.6662, 0.6702], ["O", 0.9211, 0.2051, 0.6436], ["O", 0.3225, 0.1127, 0.4351], ["N", 0.8164, 0.7843, 0.7204], ["Si", 0.78, 0.7653, 0.283], ["O", 0.1521, 0.0945, 0.3509], ["Si", 0.4483, 0.9255, 0.8306], ["O", 0.9669, 0.6551, 0.7082], ["O", 0.4976, 0.3238, 0.6095], ["N", 0.5763, 0.4065, 0.3312], ["Si", 0.3374, 0.7775, 0.6267], ["O", 0.8745, 0.7031, 0.8577], ["Hf", 0.9742, 0.1646, 0.8205], ["O", 0.4857, 0.5564, 0.6415], ["Si", 0.3355, 0.2953, 0.8414], ["N", 0.7222, 0.5097, 0.7663], ["O", 0.695, 0.8395, 0.5952], ["O", 0.9461, 0.543, 0.5516], ["Hf", 0.5476, 0.2809, 0.7573], ["O", 0.6025, 0.0253, 0.2475], ["N", 0.7289, 0.5676, 0.6558], ["N", 0.9297, 0.505, 0.4457], ["O", 0.1733, 0.2234, 0.5976], ["Hf", 0.9137, 0.0941, 0.4727], ["O", 0.2401, 0.5849, 0.7598], ["Si", 0.6385, 0.2703, 0.5292], ["Si", 0.597, 0.2765, 0.3486], ["O", 0.3978, 0.597, 0.4994], ["Si", 0.1701, 0.0358, 0.4067], ["O", 0.1731, 0.3485, 0.6916], ["O", 0.761, 0.6026, 0.4017], ["O", 0.285, 0.801, 0.8289], ["O", 0.3704, 0.8448, 0.2996], ["O", 0.6525, 0.9644, 0.3288], ["O", 0.0962, 0.9197, 0.7426], ["Hf", 0.9281, 0.3432, 0.5939], ["N", 0.7451, 0.3398, 0.3867], ["Hf", 0.1123, 0.0257, 0.6199], ["N", 0.5037, 0.1136, 0.3339], ["Si", 0.6177, 0.5513, 0.3634], ["O", 0.7283, 0.9487, 0.4977], ["N", 0.5828, 0.1759, 0.6974], ["Hf", 0.3615, 0.4957, 0.7155], ["O", 0.1855, 0.4648, 0.5636], ["Hf", 0.8455, 0.5001, 0.8241], ["Hf", 0.1339, 0.6233, 0.6996], ["Si", 0.0878, 0.9323, 0.3269], ["O", 0.5347, 0.8677, 0.7956], ["Si", 0.1723, 0.3115, 0.5494], ["O", 0.7267, 0.2957, 0.8014], ["H", 0.7355, 0.6006, 0.2195], ["H", 0.8897, 0.226, 0.2634], ["H", 0.4379, 0.9638, 0.2104], ["H", 0.7529, 0.2982, 0.2322], ["H", 0.7687, 0.4598, 0.9241], ["H", 0.8225, 0.1381, 0.9044], ["H", 0.9339, 0.7988, 0.8451], ["H", 0.7827, 0.6937, 0.8653]]}, "definitions": "The barrier for holes is the channel's valence edge less the insulator's, and that for electrons is the insulator's conduction edge less the channel's. By our own rule, the glass's valence edge passes over one filled level for every 20 anions, which in oxides usually puts it 0.2 to 0.7 eV under the highest, and with nitrogen can put it further. Its conduction edge passes over up to as many empty levels that are spread over fewer than ten atoms.", "run_times": ["r²SCAN and HSE06 on the channel in our DFT code, 2 runs (3 to 12 atoms): 22 to 28 s each on 16 vCPUs (AMD EPYC, Intel Xeon).", "melt, quench and vibrations of the glass with PET-MAD, 6 runs (113 atoms): 1,573 to 2,464 s each on 4 vCPUs (AMD EPYC, Intel Xeon).", "r²SCAN relaxation of the glass in our DFT code, 6 runs (113 atoms): 252 to 396 s each on 16 vCPUs (AMD EPYC).", "levels of the glass in our DFT code, once with HSE06 and twice with dielectric-dependent PBE0, 6 runs (113 atoms): 564 to 727 s each on 16 vCPUs (AMD EPYC, Intel Xeon).", "melt and quench of the film with PET-MAD, 16 runs (133 atoms): 2,089 to 2,672 s each on 4 vCPUs (AMD EPYC).", "relaxation of the sheet on the film with PET-MAD and D3, 16 runs (169 atoms): 329 to 897 s each on 4 vCPUs (AMD EPYC).", "r²SCAN+rVV10 relaxation of the stack in our DFT code, 16 runs (169 atoms): 70 to 171 s each on 16 vCPUs (AMD EPYC, Intel Xeon)."]}